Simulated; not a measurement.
{"film": "amorphous InGaZnO₄ (cooled at 270 K/ps)", "defect": "an oxygen vacancy", "series": "Oxygen vacancies in amorphous InGaZnO₄ (cooled at 270 K/ps), from site to site", "method": "Plane-wave PAW DFT in our DFT code, at the one k-point (¼, ¼, ¼) and at the film's own fixed lattice. r²SCAN found the structures, with the middle of a smooth cutoff at 330 eV in the searches and then at 540 eV. HSE06, DD-PBE0 and HISS are single points at those structures, at 510 eV. DD-PBE0 has 1/ε∞ = 0.279 of exact exchange, by the film's calculated ε∞, and HISS is a double range-separated hybrid. An even number of electrons was relaxed without spin, and then tested for a lower magnetic state in r²SCAN, but in the hybrids only at saddles with a narrow gap. \"HSE06, relaxed\" is no single point, but has each structure converged again in HSE06. At each charge DFT relaxed starting structures about the site, and for a full shell that stayed there a learned potential proposed more. The lowest form at the site was taken, which needn't be the lowest in the cell. Where hops were searched, it then settled, step by step, into any lower minimum that it reaches with its electrons kept, either over less than 0.2 eV or, if that minimum is no hop away, by a way no higher than its lowest hop. Values are for the settled form unless they say otherwise. A vacancy lies at that O site of the perfect film which is left over when all O are matched to those by the least movement, so it can move while trapped electrons stay on some of the same metals. An ionised one often settles at another site, and its main level then includes that move. Annealing, which wasn't done, would let an ionised one find lower sites and the glass close up further about it, and so raise its levels. A formation energy has the Fermi level at the conduction edge, counts O from ½O₂ and H from ½H₂ at rest, and has Kumagai and Oba's correction for a charge's images. A level (q/q′) is the Fermi level at which those charges tie. Levels are counted from the same method's conduction edge in the perfect cell, with its atoms at rest, so a negative one is in the gap and a positive one in the band. That edge is at Γ, from a 2×2×2 mesh. Electrons that spread over more than a quarter of the atoms are the band's, and give no value. Atoms' shares and charges, lengths and harmonic wavenumbers are r²SCAN's. A free energy adds the ideal gas and three modes for each atom that comes or goes, and no other change in the film's vibrations or edges. To see whether the glass itself had relaxed, each full shell's form was undone, with any missing O put back in the best of up to 25 holes. A form one hop away wasn't, and may include such a gain. It's the end of one of the lowest few hops, and others may end lower. In, Ga and Zn count as bonded to O within 2.65, 2.35 and 2.5 Å, and to H within 2.45, 2.2 and 2.25. A bond to O is broken or made if it passes that by 0.15 Å on both sides. Coordinates are in Å from the O, the vacant site, the H or the middle of two H.", "film's_making": "The film is modelled by 8 cubic, periodic and stoichiometric cells of 168 atoms, with no surface and no hydrogen of their own. A learned potential cooled each from a melt, at 270 K/ps from 1,900 to 700 K, at no pressure. r²SCAN relaxed the cells to zero pressure, though a cube keeps a shear stress of about 1 GPa, and aged them: it put a vacancy (neutral, and +2) or a proton at each O, or a hydride beside each metal atom, relaxed, undid that and relaxed again, and kept any form that was over 0.04 eV lower with no O–O or metal–metal bond. A wider search can still find lower ones. A sputtered or ALD film isn't made so, and its structure may differ.", "known_errors": "At 34 sites r²SCAN's search was repeated with twice the effort and another seed. Of their 60 forms, 49 kept their energy within 0.05 eV. Seven came out lower, by up to 0.4 eV (about 30% of r²SCAN's gap), and four higher, by up to 0.75. Forms in five compositions were relaxed again in cells eight times as large, in r²SCAN at the lower cutoff and with no new search. Some bare vacancies then gave their electrons to the band, and fell by 0.4 to 1.5 eV (30% of r²SCAN's gap or more), so the small cell can hold forms that a film wouldn't. They were all three neutral ones whose filled level lay within 0.3 eV of the conduction edge, three of 13 from there to 0.7, and seven of nine at +1 within 0.6, but none of 13 deeper forms. With electrons kept at the defect, 39 levels moved by 0.05 eV (root mean square; 4% of that gap), and 81 formation energies by 0.06, but 20 others, in which more than five atoms move over 0.5 Å, by 0.18 (15%). At the same structures, 16 r²SCAN levels differed in VASP by 0.04 eV, and 40 formation energies by 0.07 (root mean squares; 3 and 5% of the gap). From each method's conduction edge, 29 levels lay on average 0.57 eV higher in r²SCAN than in the RPA with G₀W₀'s edge, and 0.40 higher in HSE06 (19 and 14% of G₀W₀'s gap). DD-PBE0's and HISS's differed from the RPA's by 2 and 5% of it (root mean squares), though their gaps are 17% wider. Where the ionised vacancy barely stays at its site, how far it settles depends on the search. ", "lab_check": "We found no measured thermodynamic level or formation energy of this defect in an amorphous film, so those and their trends with composition are unchecked. In crystalline ZnO, each method makes the vacancy deep, with no stable +1 charge, as is observed. Its filled level's depth there was 32% (1.0 eV) less than its absorption peak's energy in HSE06, which misses our bar of 0.8 eV, and 9 to 11% less in DD-PBE0 and HISS. With no bar set, 53 neutral vacancies' filled levels in amorphous InGaZnO₄ were compared with the mean optical depths of states in two sorts of transistor, which were put down to vacancies only by comparison with DFT. On average HSE06's were 17 and 31% too shallow, DD-PBE0's 36 and 13% too deep, and HISS's within 15%. HSE06's gap of amorphous InGaZnO₄ is 21% under measured ones, and DD-PBE0's and HISS's are 8 to 9% over.", "cell": {"atoms": "In24 Ga24 Zn24 O96", "side_Å": 13.01, "film's_density_g/cm³": 5.75}, "site": "cell 3, site 91 (Ga2Zn), an O that was chosen at random, apart from its cell's others", "that_O_in_the_perfect_film": {"its_metals_(and_how_many_O_each_has)": "Ga at 1.87 Å (4 O), Ga at 1.88 Å (4 O), Zn at 2.00 Å (4 O)", "Bader_charge_e": -1.28, "electron's_potential_energy_over_the_mean_at_O_eV": -0.37, "atoms_within_3.5_Å_xyz": "O 0.00 0.00 0.00; Ga -0.74 -0.40 1.67; Ga 1.80 0.52 0.02; Zn -0.40 -1.65 -1.05; O -2.42 1.21 -0.80; O 0.18 -1.94 2.06; O 2.73 -1.02 0.51; O 2.26 0.95 -1.74; O 1.09 -1.92 -2.15; O -0.07 3.01 0.95; O -0.61 0.94 2.97; Zn -1.41 2.80 -0.46; O -2.52 -0.77 2.00; O -1.61 -2.92 -0.32; In -1.65 1.06 -2.75; O 2.81 1.53 1.14; Zn 1.86 -2.69 0.91; O -0.27 2.69 -2.22"}, "cell's_gap_eV": {"r²SCAN": 1.24, "HSE06": 2.32, "DD-PBE0": 3.29, "HISS": 3.19, "HSE06, relaxed": 2.4}, "calculated_static_permittivity_in_the_correction": 12.3, "charges": [{"charge": "+2", "starting_structures": "28, of which 16 went to another place or bonding", "has_settled_at_another_O_site": {"its_metals_(and_how_many_O_each_has)": "Ga at 1.83 Å (4 O), Zn at 2.06 Å (4 O), Zn at 2.17 Å (5 O), In at 2.24 Å (6 O)", "Bader_charge_e": -1.32, "electron's_potential_energy_over_the_mean_at_O_eV": 0.39}, "from_the_chosen_site_Å": 2.83, "film's_change": {"furthest_move": "O by 1.91 Å", "move_over_0.5_Å": "6 O, 3 Zn, 1 Ga and 2 In", "bonds_broken": "3 In–O and 4 Zn–O", "bonds_made": "1 In–O, 2 Ga–O and 6 Zn–O"}, "atoms_within_3.5_Å_xyz": "O -0.02 1.21 -1.47; In 1.53 0.10 1.81; Zn 1.79 -0.92 -1.34; O 0.19 -1.52 2.14; Ga -1.49 2.02 -0.79; O 0.44 -2.38 -1.07; O 2.44 -1.24 0.48; Zn -0.40 0.00 -2.99; O -2.84 1.18 0.06; O 2.18 1.87 1.11; Zn 1.14 -2.82 0.88; O 2.60 0.78 -1.66; O -0.96 2.98 0.74; Zn -1.65 -2.51 -1.18; O -1.89 -1.00 -2.46; Ga 1.49 2.24 -1.97; O 0.24 1.06 3.25; O -2.42 -2.45 0.58", "formation_energy_eV": {"r²SCAN": 2.74, "HSE06": 2.99, "DD-PBE0": 3.9, "HISS": 4.21, "HSE06, relaxed": 3.05}, "of_which_the_images'_correction_in_r²SCAN_eV": 0.39, "formation_energy_at_the_chosen_site,_before_it_settles_eV": {"r²SCAN": 3.97, "HSE06": 4.35, "DD-PBE0": 5.26, "HISS": 5.6, "HSE06, relaxed": 4.4}}, {"charge": "+1", "starting_structures": "7, of which 3 gave electrons to the conduction band", "trapped_electrons": {"of_the_highest_filled_level": "Ga with 3 O has 20% (and gains 0.36 e), Ga with 3 O has 19% (and gains 0.36 e)", "closest_of_those_metals": "Ga–Ga at 3.21 Å, against 3.17 in the perfect film"}, "film's_change": {"furthest_move": "Zn by 0.71 Å", "move_over_0.5_Å": "2 Zn", "bonds_broken": "2 Zn–O", "bonds_made": "1 Zn–O"}, "trapped_electrons'_Kohn–Sham_level_eV": {"r²SCAN": -0.95, "HSE06": -1.54, "DD-PBE0": -2.42, "HISS": -2.11, "HSE06, relaxed": -1.49}, "formation_energy_eV": {"r²SCAN": 4.93, "HSE06": 5.06, "DD-PBE0": 5.54, "HISS": 5.84, "HSE06, relaxed": 5.08}, "of_which_the_images'_correction_in_r²SCAN_eV": 0.17}, {"charge": "0", "starting_structures": "33, of which 5 gave electrons to the conduction band", "trapped_electrons": {"of_the_highest_filled_level": "Ga with 3 O has 11% (and gains 0.49 e), Zn with 2 O has 11% (and gains 0.38 e), Ga with 3 O has 11% (and gains 0.43 e)", "closest_of_those_metals": "Ga–Zn at 2.54 Å, against 3.01 in the perfect film"}, "film's_change": {"furthest_move": "Zn by 0.71 Å", "move_over_0.5_Å": "2 Zn", "bonds_broken": "2 Zn–O", "bonds_made": "1 Zn–O"}, "atoms_within_3.5_Å_xyz": "Zn -0.26 -1.44 -0.69; Ga -0.70 -0.37 1.57; Ga 1.72 0.51 0.07; O -2.28 1.06 -0.75; O 0.22 -1.92 2.02; O 2.19 0.93 -1.70; O 2.70 -1.01 0.53; O 0.97 -1.91 -2.05; O -0.55 0.95 2.90; O -0.08 2.98 0.89; Zn -1.45 2.81 -0.51; O -1.56 -2.82 -0.32; O -2.46 -0.76 2.04; In -1.60 1.00 -2.77; O 2.82 1.53 1.12; Zn 1.91 -2.73 0.93; Zn 1.63 -0.39 -3.04; O -0.29 2.66 -2.23", "trapped_electrons'_Kohn–Sham_level_eV": {"r²SCAN": -1.21, "HSE06": -1.91, "DD-PBE0": -2.8, "HISS": -2.51, "HSE06, relaxed": -1.89}, "formation_energy_eV": {"r²SCAN": 4.31, "HSE06": 4.17, "DD-PBE0": 4.24, "HISS": 4.61, "HSE06, relaxed": 4.17}, "a_lower_form_one_hop_away": {"hop": "the O about it rearrange, while its electrons stay on the same two metals", "barrier_in_r²SCAN_eV": 0.38, "formation_energy_eV": {"r²SCAN": 4.24, "HSE06": 4.09, "DD-PBE0": 4.16, "HISS": 4.57, "HSE06, relaxed": 4.09}}}], "level_(+2/0)_from_the_conduction_edge_eV": {"r²SCAN": 0.78, "HSE06": 0.59, "DD-PBE0": 0.17, "HISS": 0.2, "HSE06, relaxed": 0.56}, "that_level_with_the_lower_forms_one_hop_away_eV": {"r²SCAN": 0.75, "HSE06": 0.55, "DD-PBE0": 0.13, "HISS": 0.18, "HSE06, relaxed": 0.52}, "stable_charge_at_the_conduction_edge,_before_any_hop": {"r²SCAN": "+2", "HSE06": "+2", "DD-PBE0": "+2", "HISS": "+2", "HSE06, relaxed": "+2"}, "those_methods_agree_on_it": true, "levels_with_every_charge_at_the_chosen_site_eV": {"(+2/0)": {"r²SCAN": 0.17, "HSE06": -0.09, "DD-PBE0": -0.51, "HISS": -0.49, "HSE06, relaxed": -0.12}, "(+2/+1)": {"r²SCAN": 0.96, "HSE06": 0.71, "DD-PBE0": 0.28, "HISS": 0.24, "HSE06, relaxed": 0.68}, "(+1/0)": {"r²SCAN": -0.62, "HSE06": -0.89, "DD-PBE0": -1.3, "HISS": -1.23, "HSE06, relaxed": -0.92}}, "correlation_energy_U_there,_the_second_electron's_level_less_the_first's_eV": {"r²SCAN": -1.58, "HSE06": -1.6, "DD-PBE0": -1.59, "HISS": -1.47, "HSE06, relaxed": -1.6}, "note_on_the_runs": "A run of rough relaxations has up to four, with the time of all and the steps of the longest.", "run_times": ["rough r²SCAN relaxations of a search, in our DFT code, 37 runs (167 to 168 atoms): 45 to 626 s each on 8 vCPUs (AMD EPYC).", "relaxations with a learned potential, and not DFT, 2 runs (167 atoms): 3 to 6 s each on one shared H100.", "r²SCAN relaxation and single point, in our DFT code, 7 runs (167 to 168 atoms): 230 to 261 s each on 8 vCPUs (AMD EPYC).", "single points in HSE06, DD-PBE0, HISS, with the search for lower states, in our DFT code, 5 runs (167 to 168 atoms): 39 to 129 s each on one H200.", "HSE06 relaxation and single point, in our DFT code, 5 runs (167 to 168 atoms): 22 to 52 s each on one H200.", "rough r²SCAN relaxations of a search, in our DFT code, 4 runs (167 atoms): 210 to 408 s each on 4 vCPUs (AMD EPYC, Intel Xeon).", "the molecule O₂ in each method, in our DFT code (2 atoms): 69 s on one H200.", "r²SCAN force constants by finite differences, in our DFT code (168 atoms): 261 s on 8 vCPUs (AMD EPYC).", "single points in r²SCAN, HSE06, DD-PBE0, HISS, with the search for lower states, in our DFT code (168 atoms): 120 s on one H200.", "single points in HSE06, with the search for lower states, in our DFT code (168 atoms): 39 s on one H200."]}